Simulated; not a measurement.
{"formula": "TlMnF4·H2O", "space_group": "C2/c", "property": "electronic permittivity and Born charges", "method": {"name": "HSE06 perturbation theory, with the ions held, on the structure from r²SCAN+U (U = 1.7 eV on Mn), in its magnetic order", "program": "dft", "known_error": "In our tests of HSE06 on 15 magnetic insulators, beside four in which it gave no value or didn't finish, the electronic permittivity was typically 6% from the measured one, and no crystal's mean error was much over 10%, except in two compounds of Eu, whose values were 20 and 51% too high, but no tested crystal was molecular or hydrogen-bonded."}, "notes": ["The indices and the reflectance, at normal incidence, hold well below the gap and above the vibrations, and the polarisability is by Clausius and Mossotti's relation. A single permittivity is a mean over directions, and the single index and the reflectance follow from the mean electronic permittivity. The principal indices are listed lowest first, and the birefringence is their spread.", "Tensors have x along a and y in the plane of a and b, and a Born tensor is that of the atom at its site's listed position, with a row for each direction of the field. An element's sites are numbered in the structure's order.", "The structure's stability wasn't tested in HSE06.", "The values leave out spin–orbit coupling.", "The remaining notes are on the crystal's structure and ground state.", "In our tests on five chlorides and bromides, the gap in r²SCAN with a U was up to 1.5 eV too narrow. We have tested no fluoride, whose gap may be several eV too narrow.", "r²SCAN+U can choose the wrong magnetic order, or give one to a crystal that really has none."], "values": {"electronic_permittivity": 2.68, "refractive_index": 1.64, "principal_refractive_indices": [1.611, 1.638, 1.659], "birefringence": 0.048, "reflectance_below_the_gap": 0.058, "electronic_polarisability_Å3_per_formula_unit": 9.74, "electronic_permittivity_tensor": [[2.68, 0, 0.01], [0, 2.75, 0], [0.01, 0, 2.6]], "born_charges_e": [{"site": "Tl", "mean": 1.69, "tensor": [[1.72, 0, 0.01], [0, 1.8, -0.05], [0.09, -0.04, 1.57]]}, {"site": "Mn1", "mean": 3.26, "tensor": [[3.18, 0.02, 0.18], [0.05, 3.83, -0.05], [0.3, 0.04, 2.78]]}, {"site": "Mn2", "mean": 3.16, "tensor": [[2.99, 0, -0.01], [0, 3.38, 0], [-0.41, 0, 3.1]]}, {"site": "O", "mean": -1.07, "tensor": [[-1.27, 0.11, 0.06], [0.16, -0.73, -0.1], [0.11, -0.08, -1.22]]}, {"site": "H1", "mean": 0.62, "tensor": [[0.92, -0.31, 0.03], [-0.34, 0.56, -0.06], [-0.08, -0.02, 0.38]]}, {"site": "H2", "mean": 0.56, "tensor": [[0.84, 0.11, 0.21], [0.03, 0.33, 0.02], [0.21, 0.03, 0.51]]}, {"site": "F1", "mean": -1.26, "tensor": [[-1.25, -0.41, 0.14], [-0.42, -1.43, 0.14], [0.24, 0.19, -1.09]]}, {"site": "F2", "mean": -1.23, "tensor": [[-1.24, 0.17, 0.09], [0.22, -1.25, -0.14], [0.11, -0.15, -1.2]]}, {"site": "F3", "mean": -1.26, "tensor": [[-1.73, -0.01, -0.48], [-0.01, -0.84, -0.02], [-0.46, -0.02, -1.21]]}, {"site": "F4", "mean": -1.26, "tensor": [[-1.08, 0.05, -0.15], [0.05, -2.03, -0.14], [-0.17, -0.12, -0.67]]}]}, "structure": {"cell": {"a": 13.626, "b": 6.6, "c": 10.361, "beta": 102.4}, "sites": [["Tl", "8f", 0.0812, 0.2366, 0.4347], ["Mn", "4c", 0.25, 0.25, 0], ["Mn", "4e", 0, 0.744, 0.25], ["O", "8f", 0.2343, 0.3153, 0.2003], ["H", "8f", 0.1794, 0.4103, 0.2006], ["H", "8f", 0.2059, 0.1205, 0.7468], ["F", "8f", 0.0713, 0.4543, 0.6824], ["F", "8f", 0.0746, 0.0586, 0.6873], ["F", "8f", 0.1052, 0.2453, 0.9384], ["F", "8f", 0.2499, 0.4789, 0.4671]], "relaxed_in": "r²SCAN+U (U = 1.7 eV on Mn)", "starting_structure": "a calculated one from the Materials Project"}, "ground_state": {"method": "r²SCAN+U", "program": "dft", "energy_above_hull_meV_per_atom": 0, "magnetic_order": "ferrimagnetic"}, "notes_on_the_results": {"notes": ["The remaining notes are on the crystal's structure and ground state.", "Its opposed Mn moments are equal, as in an antiferromagnet, and it counts as ferrimagnetic only because no symmetry relates their sites."]}, "run_times": {"this_property": ["HSE06 single point (36 atoms, 15 k-points, spin-polarised): 7.1 min on 16 vCPUs (Intel Xeon).", "HSE06 DFPT permittivity and Born charges with their ground state (36 atoms, 15 k-points, further k-points of its own for the field's response, spin-polarised): 14 min on 32 vCPUs (Intel Xeon).", "Together these used 9.2 vCPU-hours."]}}